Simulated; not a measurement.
{"formula": "TlAcS2", "space_group": "R-3m", "property": "band gap under pressure", "method": {"name": "r²SCAN+rVV10, from cells of slightly less and more volume with the shape and atoms relaxed, at 0 K", "program": "dft", "known_error": "In our tests of r²SCAN on nine mostly stiff crystals without moments, the gap's dE/d ln V was on average 1.0 eV from the measured one and its dE/dP 7 meV per GPa, though a soft crystal's error per GPa can be many times that."}, "notes": ["The slopes leave out spin–orbit coupling, which can change them.", "The remaining notes are on the crystal's structure and ground state.", "The gap in r²SCAN+rVV10 is typically 20 to 30% too narrow, by our tests."], "values": {"gap_slope_with_pressure_meV_per_GPa": null, "gap_slope_with_log_volume_eV": null, "least_direct_gap_slope_with_log_volume_eV": 2.1, "hydrostatic_bulk_modulus_GPa": 42.2}, "structure": {"cell": {"a": 4.41, "c": 21.95}, "sites": [["Tl", "3a", 0, 0, 0], ["Ac", "3b", 0, 0, 0.5], ["S", "6c", 0, 0, 0.2383]], "relaxed_in": "r²SCAN+rVV10", "starting_structure": "a calculated one from the Alexandria database"}, "ground_state": {"method": "r²SCAN+rVV10", "program": "dft", "energy_above_hull_meV_per_atom": 44, "band_gap_eV": 2.47, "band_gap_with_spin_orbit_eV": 2.38, "magnetic_order": "none"}, "notes_on_the_results": {"notes": ["With 2% less and more volume (steps of 0.02 in ln V), and the shape and atoms relaxed, the pressure changes by +0.88 and −0.81 GPa, which is a bulk modulus of 42.2 GPa. Each 1% of volume changes a by 0.24% and c by 0.52%.", "The r²SCAN+rVV10 gap changes by −74 meV when squeezed and by +64 meV when stretched. Those make no single slope, as the bottom of the conduction bands moves to another k-point when squeezed. The squeezed side alone gives a dE/d ln V of 3.72 eV and the stretched side 3.20, and neither counts as a result.", "The least direct gap changes by −45 meV when squeezed and by +39 meV when stretched, so its dE/d ln V is 2.10 eV and its dE/dP is −49.8 meV per GPa."]}, "run_times": {"this_property": ["r²SCAN+rVV10 relaxation in a fixed cell, 5 runs (4 atoms, 338 k-points): from 24 s (1 step) to 46 s (3 steps) on 4 vCPUs (Intel Xeon), summing to 3.0 min.", "r²SCAN+rVV10 single point with band energies, 3 runs (4 atoms, bands at 41 k-points): from 10 s to 13 s (both of those: 108 k-points) on 4 vCPUs (Intel Xeon), summing to 33 s.", "Together these used 14 vCPU-minutes."]}}